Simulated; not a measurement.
{"formula": "K2PuCl5", "space_group": "Pnma", "property": "relaxed structure and formation energy", "method": {"name": "r²SCAN+U (U = 1 eV on Pu)", "program": "dft", "known_error": "On 18 oxides and halides of Np and Pu in our tests, each left out of the fit of its elements' energies, it missed measured formation enthalpies by 0.04 eV per atom on average, but, partly against estimated enthalpies, it put some halides 0.05 to 0.27 too low."}, "notes": ["The values with spin–orbit coupling rest on a further run, with no atom moved and the spins started along c. All the others leave it out.", "The hull is built from a list of measured and predicted phases of these elements, in the same method. Most of those were relaxed by a learned potential and then loosely by DFT, which in a few left the potential's cell as it was.", "The energies of the metals with a U, and of O₂, F₂ and Cl₂, each have a shift that is fitted to measured formation enthalpies.", "The density takes Pu's mass number as 244.", "A label such as Cl1 counts that element's sites, in the structure's order.", "The formation energy is relative to bcc K, Pu's fitted energy and Cl₂'s fitted energy.", "Our list of phases has no other structure of this formula, so none was compared.", "The moments on plutonium are the spins alone, without the orbital moment, which opposes the spin and is usually as large or larger. The real moments on plutonium, and their order, may be quite different, or they may vanish. With five 5f electrons plutonium's real moment is about 1 μB at most, and with six it is zero, so a larger spin here doesn't mean a larger real moment.", "Plutonium has no stable isotope, so this crystal is radioactive.", "The formation energy isn't corrected for spin–orbit coupling.", "In our tests on NpO₂ and PuO₂, the gap in r²SCAN+U was 0.9 to 1.4 eV too narrow (against the measured gaps in McCleskey et al., J. Appl. Phys. 113, 013515, 2013).", "With spin–orbit coupling a gap in r²SCAN+U is usually too narrow, so it needn't be nearer the real one than the gap without.", "r²SCAN+U can choose the wrong magnetic order, or give one to a crystal that really has none."], "caution": "Some of these results are doubtful; see the notes after them.", "values": {"formation_energy_eV_per_atom": -2.403, "energy_above_hull_meV_per_atom": 0, "band_gap_eV": 1.84, "gap_is_direct": true, "least_direct_gap_eV": 1.84, "density_g_per_cm3": 3.72, "volume_Å3_per_atom": 27.85, "magnetic_order": "ferromagnetic", "kind_of_order_is_decided_in_this_method": false, "net_moment_μB_per_formula_unit": 5.0, "band_gap_with_spin_orbit_eV": 1.67, "dimensions_of_bonding": 3, "is_polar": false, "nearest_neighbours_Å": {"Pu–Cl": 2.75, "K–Cl": 3.16}, "neighbours": {"K": "9 Cl (8 at 3.16 to 3.34 and 1 at 3.89 Å)", "Pu": "7 Cl at 2.75 to 2.84 Å", "Cl1": "1 Pu at 2.81 Å and 4 K (2 at 3.16 and 2 at 3.20 Å)", "Cl2": "1 Pu at 2.75 Å and 4 K (2 at 3.26 and 2 at 3.34 Å)", "Cl3": "1 Pu at 2.76 Å and 4 K (2 at 3.18 and 2 at 3.22 Å)", "Cl4": "2 Pu at 2.83 and 2.84 Å (106° apart) and 3 K (1 at 3.31, 1 at 3.34 and 1 at 3.89 Å)"}, "lowest_mixture_of_other_formulas": [{"formula": "KCl", "space_group": "Fm-3m", "share_of_atoms": 0.5, "formation_energy_eV_per_atom": -2.226, "structure_is_from": "the Materials Project"}, {"formula": "PuCl3", "space_group": "P6_3/m", "share_of_atoms": 0.5, "formation_energy_eV_per_atom": -2.461, "structure_is_from": "the Materials Project"}], "energy_above_that_mixture_meV_per_atom": -59}, "measured": ["Measured at an unlisted temperature: a = 12.674 Å, b = 8.727 Å and c = 7.969 Å (Morss and Fujino, Journal of Solid State Chemistry 72, 353, 1988; COD 1530440). The relaxed volume is 1.1% larger. In the measured cell, the relaxed fractional coordinates put the farthest atom 0.36 Å from its measured place.", "Measured: volume 27.54 Å³/atom (diffraction)."], "structure": {"cell": {"a": 12.727, "b": 8.798, "c": 7.958}, "sites": [["K", "8d", 0.1705, 0.0049, 0.0523], ["Pu", "4c", 0.0035, 0.25, 0.5698], ["Cl", "4c", 0.0078, 0.25, 0.9233], ["Cl", "4c", 0.1814, 0.25, 0.3731], ["Cl", "4c", 0.2947, 0.25, 0.8368], ["Cl", "8d", 0.0785, 0.5404, 0.6668]], "relaxed_in": "r²SCAN+U (U = 1 eV on Pu)", "before_relaxation": {"source": "a measured one from the Crystallography Open Database", "space_group": "Pnma", "cell": {"a": 12.674, "b": 8.727, "c": 7.969}, "sites": [["K", "8d", 0.1904, 0.018, 0.0336], ["Pu", "4c", 0.0102, 0.25, 0.5587], ["Cl", "4c", 0.0128, 0.25, 0.9241], ["Cl", "4c", 0.1838, 0.25, 0.3601], ["Cl", "4c", 0.3146, 0.25, 0.8039], ["Cl", "8d", 0.0687, 0.5364, 0.6559]]}}, "notes_on_the_results": {"notes": ["DFT reaches this structure both by itself and after a learned potential has taken the relaxation's first steps. No distortion of lower symmetry was looked for, except any that an order of spins or orbitals brings, so the crystal may be unstable against one.", "The lowest orders that were compared lie within 1 meV per magnetic atom of each other, so in this method the crystal would order only below about 10 K, if at all, unless other pairs of spins couple more strongly.", "Through its 7 Cl, Pu shares edges with 2 Pu. That count leaves out K.", "The relaxed crystal is itself among the listed phases, one from the Materials Project, and the Materials Project or the COD lists a sample in its space group.", "The magnetic order is undecided, since the lowest states are too close to rank with confidence.", "Occupations of the f shells' natural orbitals, out of 1 for each spin, with U = 1 eV on Pu: Pu, majority 1.00, 0.99 × 4, 0.07, 0.04 and minority 0.05, 0.03, 0.02 × 3, 0.01 × 2. These 5f orbitals are found without spin–orbit coupling, which would mix them, so the real states are combinations of them.", "The electrons with a U may settle in several states, and this is the lowest that a search found in this cell.", "The band gap is direct, at Γ. Both edges of the gap belong to the majority spin. The valence bands are as high at a point near k = (0, 0.32, 0), to within 0.01 eV. Here k is in the reciprocal axes of the conventional cell.", "Its band edges weren't searched for again with spin–orbit coupling, so its gap with that may be too wide."]}, "run_times": {"relaxation_and_ground_state": ["The learned potential PET-OMat, first guess at the structure, which DFT may not use (32 atoms): 14 s on 4 vCPUs (AMD EPYC).", "r²SCAN+U single point, 19 runs (spin-polarised): from 40 s (32 atoms, 18 k-points, light settings) to 3.6 min (32 atoms, 64 k-points) on 16 vCPUs (AMD EPYC), summing to 25 min.", "r²SCAN+U single point (64 atoms, 32 k-points, spin-polarised): 8.1 min on 32 vCPUs (AMD EPYC).", "r²SCAN+U single point, 2 runs (32 atoms, 8 k-points, spin-polarised, light settings): 98 s to 1.8 min each on 4 vCPUs (AMD EPYC).", "r²SCAN+U search for the lowest filling of the orbitals, 3 runs (32 atoms, 4 k-points, spin-polarised, light settings): 1.7 to 1.8 min each on 4 vCPUs (AMD EPYC), summing to 5.3 min.", "r²SCAN+U relaxation, 2 runs (32 atoms, spin-polarised): 4.2 min (8 k-points, 6 steps) and 10 min (18 k-points, 7 steps) on 16 vCPUs.", "r²SCAN+U single point with band energies, 3 runs (32 atoms, spin-polarised): from 54 s (8 k-points, bands at 13 k-points) to 3.7 min (64 k-points, bands at 48 k-points) on 16 vCPUs (AMD EPYC), summing to 6.8 min.", "r²SCAN+U+SOC single point with band energies (32 atoms, 8 k-points, bands at 13 k-points): 11 min on 16 vCPUs (AMD EPYC).", "Together these used 20 vCPU-hours."]}}